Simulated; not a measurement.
{"formula": "RhCuAuZn", "space_group": "Pmmm", "property": "Mössbauer parameters", "of": {"nucleus": "197Au"}, "method": {"name": "r²SCAN", "program": "dft", "known_error": "Those of linear gold(I) were 11 to 38% too small, and those of square-planar gold(III) up to 1.9 mm/s off, most of all where the measured one is near zero."}, "notes": ["Spin–orbit coupling is left out, which can move the gradients at and beside Au. In our tests it moved some heavy elements' by next to nothing, and Bi's in Bi₂Se₃ by over half."], "values": {"sites": {"Au": {"isomer_shift_mm_per_s": null, "quadrupole_splitting_mm_per_s": 2.24, "Vzz_1e21_V_per_m2": 20.8, "asymmetry": 0.29, "Vzz_axis": "along a"}}}, "structure": {"cell": {"a": 3.489, "b": 3.906, "c": 4.095}, "sites": [["Rh", "1a", 0, 0, 0], ["Cu", "1d", 0.5, 0, 0.5], ["Au", "1g", 0, 0.5, 0.5], ["Zn", "1f", 0.5, 0.5, 0]], "relaxed_in": "r²SCAN", "starting_structure": "a calculated one from the Alexandria database"}, "ground_state": {"method": "r²SCAN", "program": "dft", "energy_above_hull_meV_per_atom": 37, "magnetic_order": "none"}, "notes_on_the_results": {"notes": ["The parameters are for atoms at rest. Velocities are for the γ ray of 77.3 keV. The splitting has the sign of eQVzz, for the ground level's tabulated quadrupole moment Q of +547 mb (Stone, IAEA, INDC(NDS)-0833, 2021).", "At Au the isomer shift comes out as +2.42 mm/s.", "By Löwdin's projections in the DFT code, Au's d orbitals hold 9.73 electrons, and dxy + dx²−y² − (dxz + dyz)/2 − dz² is −0.04, with z along the axis of Vzz. These counts move charge from anions to cations, so they compare only between sites with like neighbours, and to about 0.03 electron. A positive imbalance makes Vzz more positive, but uneven p orbitals, which aren't counted, often outweigh it.", "The isomer shift is against a source in Pt, from the density at the nucleus by a straight line that is fitted to the measured shifts of 12 sites. It misses those by nearly a fifth of their range, so the shift isn't given as a value."]}, "run_times": {"this_property": ["r²SCAN single point with electric field gradients (4 atoms, 17,480 k-points): 2.6 min on 4 vCPUs (Intel Xeon).", "r²SCAN single point with electric field gradients on a coarser k-mesh as a check (4 atoms, 6,720 k-points): 29 s on 4 vCPUs (Intel Xeon).", "r²SCAN single point (4 atoms, 3,696 k-points): 42 s on 4 vCPUs (AMD EPYC).", "Together these used 15 vCPU-minutes."]}}